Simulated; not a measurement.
{"formula": "V3S5", "space_group": "P-1", "property": "electric field gradients and quadrupole couplings", "method": {"name": "r²SCAN", "program": "dft", "known_error": "In our tests on 74 crystals, none a known magnet or with a U, 83 quadrupole couplings lay typically 10% from the measured ones, but small ones can be far off, and in four salts with nearly degenerate d orbitals Fe's Mössbauer splittings were mostly 1.6 to 3 times too large."}, "notes": ["The gradients are for atoms at rest. Vzz is the tensor's principal value of largest size. A coupling is the size of eQVzz/h, for the isotope's tabulated quadrupole moment Q (Stone, IAEA, INDC(NDS)-0833, 2021). A site's number counts its element's sites in the structure's order.", "The gradients are those of the magnetic state, whose order, uneven filling of the orbitals or slight distortion can give a site a gradient or an asymmetry that the structure's symmetry forbids. Where it makes a site's atoms differ, the largest is given. An NQR line leaves out the hyperfine field of that order, which would split it.", "The remaining notes are on the crystal's structure and ground state.", "Without a U, r²SCAN can turn an insulating sulfide or selenide with moments into a metal, as r²SCAN did GaV₄S₈ in our tests, though most such metals had no gap in HSE06 either.", "r²SCAN can give a metal moments that are too large, or that the real one lacks, and can choose the wrong order.", "r²SCAN's large moments on V made several metals' volumes over 5% too large in our tests."], "caution": "Some of these results are doubtful; see the notes after them.", "values": {"sites": {"V1": {"Vzz_1e21_V_per_m2": 3.05, "asymmetry": 0.23, "Vzz_axis": "at 61° to its shortest bond (to S)", "isotope": "51V", "quadrupole_coupling_size_MHz": 3.84, "highest_NQR_line_MHz": 0.817}, "V2": {"Vzz_1e21_V_per_m2": 1.28, "asymmetry": 0.57, "Vzz_axis": "towards a neighbouring S", "isotope": "51V", "quadrupole_coupling_size_MHz": 1.6, "highest_NQR_line_MHz": 0.332}, "V3": {"Vzz_1e21_V_per_m2": 3.92, "asymmetry": 0.56, "Vzz_axis": "towards a neighbouring S", "isotope": "51V", "quadrupole_coupling_size_MHz": 4.92, "highest_NQR_line_MHz": 1.02}, "V4": {"Vzz_1e21_V_per_m2": 2.37, "asymmetry": 0.71, "Vzz_axis": "at 72° to its shortest bond (to S)", "isotope": "51V", "quadrupole_coupling_size_MHz": 2.97, "highest_NQR_line_MHz": 0.604}, "S1": {"Vzz_1e21_V_per_m2": 2.54, "asymmetry": 0.43, "isotope": "33S", "quadrupole_coupling_size_MHz": 4.26, "highest_NQR_line_MHz": 2.19}, "S2": {"Vzz_1e21_V_per_m2": -2.04, "asymmetry": 0.91, "isotope": "33S", "quadrupole_coupling_size_MHz": 3.42, "highest_NQR_line_MHz": 1.93}, "S3": {"Vzz_1e21_V_per_m2": 2.82, "asymmetry": 1.0, "isotope": "33S", "quadrupole_coupling_size_MHz": 4.73, "highest_NQR_line_MHz": 2.73}, "S4": {"Vzz_1e21_V_per_m2": 2.41, "asymmetry": 0.85, "isotope": "33S", "quadrupole_coupling_size_MHz": 4.05, "highest_NQR_line_MHz": 2.25}, "S5": {"Vzz_1e21_V_per_m2": -2.54, "asymmetry": 0.77, "isotope": "33S", "quadrupole_coupling_size_MHz": 4.27, "highest_NQR_line_MHz": 2.34}}}, "structure": {"cell": {"a": 5.937, "b": 6.614, "c": 8.14, "alpha": 105.81, "beta": 111.58, "gamma": 91.55}, "sites": [["V", "1a", 0, 0, 0], ["V", "1e", 0.5, 0.5, 0], ["V", "2i", 0.1045, 0.7019, 0.2282], ["V", "2i", 0.3302, 0.0933, 0.5947], ["S", "2i", 0.0172, 0.9589, 0.6948], ["S", "2i", 0.1989, 0.4343, 0.6979], ["S", "2i", 0.2065, 0.3569, 0.0929], ["S", "2i", 0.3716, 0.8426, 0.1007], ["S", "2i", 0.4192, 0.746, 0.5118]], "relaxed_in": "r²SCAN", "starting_structure": "a calculated one from the Materials Project"}, "ground_state": {"method": "r²SCAN", "program": "dft", "energy_above_hull_meV_per_atom": 25, "magnetic_order": "ferromagnetic", "kind_of_order_is_decided_in_this_method": false}, "notes_on_the_results": {"notes": ["By Löwdin's projections, V1's d orbitals hold 3.69 electrons, and dxy + dx²−y² − (dxz + dyz)/2 − dz² is +0.22, with z along the axis of Vzz; V3's d orbitals hold 3.69 electrons, and dxy + dx²−y² − (dxz + dyz)/2 − dz² is +0.24, with z along the axis of Vzz; V4's d orbitals hold 3.70 electrons, and dxy + dx²−y² − (dxz + dyz)/2 − dz² is +0.14, with z along the axis of Vzz. These counts move charge from anions to cations, so they compare only between sites with like neighbours, and to about 0.03 electron. A positive imbalance makes Vzz more positive, but uneven p orbitals, which aren't counted, often outweigh it.", "At S1, S2, S3, S4 and S5, a coarser mesh of k-points may change the gradient by up to a quarter, or by 0.04 × 10²¹ V/m² where it is small.", "Where the asymmetry is near 1, Vzz's sign and axis say little.", "The remaining notes are on the crystal's structure and ground state.", "Learned potentials relaxed some other structures of this formula and put them higher, and DFT didn't calculate them, so one may still be lower.", "The magnetic order is undecided, since the lowest states are too close to rank with confidence."]}, "run_times": {"this_property": ["r²SCAN single point with electric field gradients, 2 runs (16 atoms, spin-polarised): 83 s (336 k-points) and 1.8 min (720 k-points) on 16 vCPUs (AMD EPYC).", "r²SCAN single point (16 atoms, 432 k-points, spin-polarised): 1.8 min on 16 vCPUs (AMD EPYC).", "Together these used 80 vCPU-minutes."]}}